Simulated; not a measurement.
{"formula": "Mn3TiSb2(PO4)6", "space_group": "P1", "property": "band gap", "method": {"name": "HSE06, without phonons or spin–orbit coupling, but for the values that name the coupling", "program": "dft", "known_error": "In our tests on 44 magnetic insulators of 3d metals, HSE06 missed the measured gap, mostly an edge of absorption, by 0.7 eV on average, and was usually too wide."}, "notes": ["The least direct gap is taken within one spin.", "HSE06's band edges were sought on its k-mesh, at points where the ground state's bands lie at or near their edges, and where its own levels pointed to a narrower gap. So a place that symmetry doesn't fix is usually taken from those bands, and is only rough.", "That is with the moments along c, and is only an estimate, since a magnet's band edges may be other states in the two methods.", "Coordinates of k are in the reciprocal axes of the conventional cell.", "The remaining notes are on the crystal's structure and ground state.", "r²SCAN+U can choose the wrong magnetic order, or give one to a crystal that really has none.", "With a U, an order of the d orbitals can distort a crystal far more than it really does."], "caution": "The crystal's structure or ground state is in some doubt; see the notes after the results.", "structure": {"cell": {"a": 8.291, "b": 8.374, "c": 8.959, "alpha": 91.2, "beta": 116.15, "gamma": 118.79}, "sites": [["Mn", "1a", 0, 0, 0], ["Mn", "1a", 0.0623, 0.5074, 0.5502], ["Mn", "1a", 0.7514, 0.7972, 0.5399], ["Ti", "1a", 0.6397, 0.303, 0.9305], ["Sb", "1a", 0.289, 0.1243, 0.4151], ["Sb", "1a", 0.415, 0.6776, 0.0681], ["P", "1a", 0.1403, 0.3963, 0.2451], ["P", "1a", 0.1589, 0.2208, 0.7443], ["P", "1a", 0.5436, 0.8964, 0.7548], ["P", "1a", 0.5743, 0.1175, 0.2395], ["P", "1a", 0.8759, 0.6861, 0.2619], ["P", "1a", 0.9381, 0.6341, 0.811], ["O", "1a", 0.0061, 0.8899, 0.2398], ["O", "1a", 0.0212, 0.0479, 0.5858], ["O", "1a", 0.0497, 0.6671, 0.4011], ["O", "1a", 0.0989, 0.3699, 0.7141], ["O", "1a", 0.1466, 0.1763, 0.9058], ["O", "1a", 0.1609, 0.7095, 0.969], ["O", "1a", 0.1626, 0.2203, 0.2086], ["O", "1a", 0.1832, 0.4127, 0.4283], ["O", "1a", 0.3252, 0.5733, 0.2429], ["O", "1a", 0.3373, 0.721, 0.7289], ["O", "1a", 0.3711, 0.0594, 0.2525], ["O", "1a", 0.3945, 0.311, 0.7916], ["O", "1a", 0.5244, 0.0725, 0.7627], ["O", "1a", 0.5269, 0.1557, 0.064], ["O", "1a", 0.59, 0.9397, 0.2392], ["O", "1a", 0.5935, 0.8768, 0.615], ["O", "1a", 0.7191, 0.6852, 0.3085], ["O", "1a", 0.7193, 0.9327, 0.9417], ["O", "1a", 0.7515, 0.5475, 0.084], ["O", "1a", 0.7684, 0.2864, 0.392], ["O", "1a", 0.7712, 0.4409, 0.806], ["O", "1a", 0.8805, 0.7831, 0.8298], ["O", "1a", 0.9181, 0.6222, 0.6343], ["O", "1a", 0.9234, 0.3406, 0.0993]], "relaxed_in": "r²SCAN+U (U = 1.7 eV on Mn and 1.4 eV on Ti)", "starting_structure": "a calculated one from the Materials Project"}, "values": {"band_gap_eV": 2.09, "gap_type": "between opposite spins", "valence_top_at": "zone-boundary point k = (0, 0.5, 0)", "conduction_bottom_at": "near k = (0.28, 0.25, 0.19)", "least_direct_gap_eV": 2.26, "least_direct_gap_at": "near k = (0.25, 0.26, 0.23)", "band_gap_with_spin_orbit_eV": 2.09, "sizes_of_the_largest_moments_within_atomic_spheres_μB": {"Mn": 4.16}}, "ground_state": {"method": "r²SCAN+U", "program": "dft", "energy_above_hull_meV_per_atom": 68, "band_gap_eV": 0.8, "band_gap_with_spin_orbit_eV": 0.8, "magnetic_order": "ferrimagnetic"}, "notes_on_the_results": {"notes": ["The valence top is in the minority spin, and the conduction bottom in the other.", "Spin–orbit coupling doesn't change the gap in r²SCAN+U on this structure, and so is taken not to change HSE06's.", "The remaining notes are on the crystal's structure and ground state.", "The crystal's relaxation began in space group R3 with 36 atoms in the primitive cell, and didn't keep that symmetry."]}, "run_times": {"this_property": ["HSE06 single point with band energies (36 atoms, 3×3×3 k-mesh, bands at 11 k-points, spin-polarised): 3.0 min on 32 vCPUs (Intel Xeon)."]}}